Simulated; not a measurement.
{"formula": "Cu2HfTe2S", "space_group": "C2/m", "property": "point defect", "of": {"defect": "Hf vacancy"}, "method": {"name": "r²SCAN supercell at one k-point, searched from several starting structures in PBEsol, corrected for its size, and set against HSE06's band edges", "program": "VASP 6.6.1, with our DFT code for the band edges and the permittivity, and pydefect 0.10.1 for the correction", "known_error": "This sort of defect wasn't checked systematically, but donors' levels deeper than 0.1 eV were 0.4 eV from measured ones on average, and anion vacancies' 0.6 eV; formation energies were 0.5 eV off for Schottky and Frenkel pairs, nearly all in halides, and a like calculation of neutral oxygen vacancies was 0.8 eV off; those tests had no host whose gap r²SCAN closes."}, "notes": ["Charges from +2 to −4 were calculated, in a supercell of 48 atoms whose images lie 10.8 Å apart. There, at one mean-value k-point, away from Γ, VASP relaxed 50 defect structures with PBEsol, and then, with r²SCAN, the best at each charge that the defect held. A relaxation stops, often at its first step in the second functional, once it is predicted to gain under 4 meV more in the first or 8 meV in the second, and that gain is counted. One that runs out of steps may have up to 50 meV left. The size correction (after Kumagai and Oba) uses a static permittivity of 10 to 26 by axis, from our DFT code's perturbation theory with r²SCAN. That functional gives this crystal a direct gap of only 0.38 eV, so the permittivity is a rough one, from a coarse k-mesh that avoids the points of high symmetry.", "The remaining notes are on the crystal's structure and ground state.", "r²SCAN puts Cu's and Ag's filled d levels too high, so such a compound's gap is typically 0.6 to 1.1 eV too narrow, and can close."], "caution": "Some of these results are doubtful; see the notes after them.", "structure": {"cell": {"a": 20.422, "b": 3.977, "c": 7.238, "beta": 103.85}, "sites": [["Cu", "4i", 0.0536, 0, 0.1445], ["Cu", "4i", 0.2872, 0, 0.5806], ["Hf", "4i", 0.3565, 0, 0.9692], ["Te", "4i", 0.0689, 0, 0.7899], ["Te", "4i", 0.2511, 0, 0.2164], ["S", "4i", 0.403, 0, 0.6972]], "relaxed_in": "r²SCAN", "starting_structure": "a calculated one from the Open Quantum Materials Database"}, "values": {"host_band_gap_eV": 0.4, "stable_charges": [-1, -2], "further_charges_may_be_stable": true, "transition_levels": [{"charges": "-1/-2", "above_valence_band_eV": null, "below_conduction_band_eV": null}], "formation_energy_with_fermi_level_at_valence_band_top_eV": {"-1": null, "-2": 2.54, "-3": 3.08, "-4": 4.13}, "formation_energy_with_fermi_level_in_mid_gap_eV": 2.13, "growth_for_these_energies": {"favours_the_defect": "most", "chemical_potentials_from_elements_at_0_K_eV": {"Hf": -2.68}, "in_equilibrium_with": ["the phases into which the crystal would decompose, in its place", "elemental Cu", "solid Cu₇Te₄ from OQMD", "solid Cu₂HfTe₃ from the Materials Project"]}}, "ground_state": {"method": "r²SCAN", "program": "our DFT code", "energy_above_hull_meV_per_atom": 53, "magnetic_order": "none"}, "notes_on_the_results": {"notes": ["Aligned by the mean electrostatic potential, HSE06's valence-band top lies 0.30 eV below r²SCAN's, and its conduction-band bottom 0.04 eV above r²SCAN's, whose gap is 0.06 eV with the supercell's settings. Spin–orbit coupling is left out, and may narrow that gap by up to a few tenths of an eV. Unless it is said below, a deep level stays put while those edges move, so its depth changes by that edge's shift.", "The level (−1/−2) isn't given: a further hole may well be held like the one before it, but this method can't show how deeply. It isn't known whether the defect can turn positive.", "At a charge of −2, with two unpaired electrons and 67% of the atoms' spin on one S, two Te and two Cu, its nearest S (at first 2.38 Å away) moves about 0.05 Å outwards, its nearest Cu (at first 2.83 Å away) moves about 0.2 Å inwards, and its 2 nearest Te (at first 2.84 Å away) move about 0.2 Å inwards.", "At a charge of 0 it or the atoms near it can rearrange, but the best such structure that was found misses being stable by 0.18 eV where it comes nearest: one S atom nearby moves 2.0 Å, into the empty site, and then has 2 Te at 2.45 Å.", "These energies put the crystal 53 meV per atom above its competing phases of other formulas, so it is taken as level with them, which narrows the chemical potentials' range or fixes them.", "At a charge of −2 or above, the vacancy's holes can bond the anions around it in many ways. So further starting structures brought those anions together, or moved one towards the empty site. The most promising new structures, if any, were also relaxed in r²SCAN, and count where it finds them clearly lower. A still lower one isn't ruled out. The spin isn't settled, since with no unpaired electrons the charge of −2 lies only about 0.05 eV higher than with two.", "These further numbers aren't settled. By r²SCAN's own states, at +2, +1, 0, −1, −2, −3 and −4, (−1/−2) lies 0.09 eV inside the valence band, and the metastable (0/−1) lies 0.01 eV above the valence-band top. A carrier in a wide orbital is counted from its band edge there, and moves with it from r²SCAN to HSE06. The energy of so spread a hole depends on the cell. At its one k-point, the perfect crystal's highest filled level lies 0.56 eV below the valence-band top.", "With the Fermi level at the conduction-band bottom, Cu on Hf's site and a distant vacancy of Cu together cost 0.9 eV less, so there this vacancy may turn into such a pair. Whether a charge more positive than −1 is stable isn't known, since that turns on an energy that this method can't give.", "These numbers aren't settled, and are only for information. With the Fermi level at the valence-band top, the formation energy came out at 4.82 eV at a charge of +2, 3.65 eV at +1, 2.44 eV or less at 0 and 2.46 eV or less at −1. A bound isn't a run's energy, but that of the next charge with a weakly bound carrier added.", "No growth is in equilibrium with so unstable a crystal. Its own atoms' chemical potentials are on average 0.05 eV higher than those that are used, and one element's may be many times that, which would shift the formation energies, but not the levels.", "The size correction reaches 2.8 eV, so the energy at a charge of −3 and −4 is less sure. Each charge's spin was chosen at a k-point that splits degenerate levels, and in PBEsol unless another came close there, so a higher one may be the true one. Only the nearest neighbours are listed, so longer bonds may be left out."]}, "run_times": {"this_property": ["Our DFT code, r²SCAN single point, 2 runs (12 atoms): 11 s (36 k-points) and 32 s (150 k-points) on 4 vCPUs (Intel Xeon).", "Our DFT code, r²SCAN single point with band energies, 2 runs (12 atoms, 96 k-points): 9 s (bands at 31 k-points) and 17 s (bands at 138 k-points) on 16 vCPUs (Intel Xeon).", "Our DFT code, r²SCAN single point with band energies, 4 runs (12 atoms): from 24 s (96 k-points, bands at 13 k-points) to 30 s (96 k-points, bands at 26 k-points) on 4 vCPUs (Intel Xeon), summing to 1.8 min.", "Our DFT code, HSE06 single point with band energies, 3 runs (12 atoms, 80 k-points): from 5.5 min (bands at 2 k-points) to 8.9 min (bands at 10 k-points) on 16 vCPUs (Intel Xeon), summing to 21 min.", "Our DFT code, HSE06 single point (12 atoms, 80 k-points): 3.6 min on 16 vCPUs (Intel Xeon).", "Our DFT code, r²SCAN DFPT permittivity and Born charges with their ground state (12 atoms, 36 k-points): 6.4 min on 16 vCPUs (Intel Xeon).", "Our DFT code, r²SCAN DFPT Γ-point phonons with their ground state (12 atoms, 36 k-points): 25 min on 16 vCPUs (Intel Xeon).", "pydefect, finite-size charge corrections, 49 runs: 2 to 3 s each on 4 vCPUs (AMD EPYC), summing to 2.1 min.", "Its runs, timed or not, include those on the perfect crystal, and any on an element, but not those behind its hull of competing phases."]}}